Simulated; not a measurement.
{"formula": "SbBO3", "space_group": "Cc", "property": "a calculation that gave no result", "of": {"calculation": "a switching path"}, "method": {"name": "a switching path, for the crystal as relaxed in r²SCAN+rVV10", "program": "The DFT code for the ground state"}, "notes": ["The remaining notes are on the crystal's structure and ground state.", "The gap in r²SCAN+rVV10 is typically 20 to 30% too narrow, by our tests."], "structure": {"cell": {"a": 4.904, "b": 8.783, "c": 6.389, "beta": 96.12}, "sites": [["Sb", "4a", 0, 0.1587, 0], ["B", "4a", 0.0065, 0.473, 0.8324], ["O", "4a", 0.0665, 0.3219, 0.7949], ["O", "4a", 0.1972, 0.4188, 0.2935], ["O", "4a", 0.2555, 0.0073, 0.894]], "relaxed_in": "r²SCAN+rVV10", "starting_structure": "a calculated one from the Alexandria database"}, "ground_state": {"method": "r²SCAN+rVV10", "program": "dft", "energy_above_hull_meV_per_atom": 93, "magnetic_order": "none"}, "notes_on_the_results": {"notes": ["The polarisation would be the change from a reference, a non-polar structure halfway to the reversed crystal, and each near one that DFT was given couldn't be relaxed, or changed too far as it relaxed. The search went on to far references, which take a large shear, or a shift of over 1.2 Å for some atom or 0.56 Å as a root mean square. Their paths' values are printed only for comparison, since a real crystal may well not switch by so long a route. A far one, in space group R-3c, lies 79.6 meV per atom above the crystal. Its unrelaxed path's barrier is 1031 meV per atom, and it carries 79.8 μC/cm². Of three far references that were found, DFT was given only the one that a learned potential, PET-OMat, chose after relaxing each itself. No value here is the potential's.", "The remaining notes are on the crystal's structure and ground state.", "Another structure of this formula, one built by analogy with a form of BiBO₃, in space group P2_1/c, lies 59 meV per atom below the crystal."]}, "run_times": {"this_calculation": ["r²SCAN+rVV10 relaxation, 5 runs (10 atoms): from 6 s (80 k-points, 3 steps) to 18 s (75 k-points, 18 steps) on 16 vCPUs, summing to 62 s.", "r²SCAN+rVV10 single point (10 atoms, 288 k-points): 10 s on 4 vCPUs (Intel Xeon).", "The learned potential PET-OMat, screening of polarisation-switching paths (10 atoms, 3 paths): 17 s on 4 vCPUs (Intel Xeon).", "r²SCAN+rVV10 single point with band energies (10 atoms, 80 k-points, bands at 251 k-points): 6 s on 16 vCPUs (AMD EPYC).", "r²SCAN+rVV10 single point with band energies, 2 runs (10 atoms, 80 k-points): 11 s (bands at 58 k-points) and 11 s (bands at 15 k-points) on 4 vCPUs.", "r²SCAN+rVV10 single point with Berry-phase polarisation, 10 runs (10 atoms, 294 k-points): 7 to 12 s each on 16 vCPUs (AMD EPYC), summing to 91 s.", "Together these used 46 vCPU-minutes."]}}